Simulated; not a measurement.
{"formula": "Li3PaPu2S6", "space_group": "C2/m", "property": "band gap", "method": {"name": "HSE06, without phonons or spin–orbit coupling", "program": "The DFT code, with its own PAW data", "known_error": "We have no test on such magnets, and in our tests on four magnetic dioxides of actinides HSE06 missed the measured gap by 0.3 eV on average."}, "notes": ["HSE06 with spin–orbit coupling isn't set up here for magnets.", "Spin–orbit coupling, which is left out, splits a partly filled f shell, and may change this gap markedly.", "The remaining notes are on the crystal's structure and ground state.", "Few compounds of Pa have been made, so a missing competing phase is likelier than usual.", "A partly filled 5f shell has several states in r²SCAN, and a calculation can end in one that is up to 0.1 eV per atom above the lowest, with another gap and another ranking of the magnetic orders.", "The ground state's moments on protactinium and plutonium are the spins alone, without the orbital moments that spin–orbit coupling brings. The real moments on protactinium and plutonium, and their order, may be quite different, or they may vanish.", "r²SCAN puts the filled 5f levels of protactinium and plutonium too high and the empty ones too low, which can close a gap, and then makes its magnetic order unreliable.", "r²SCAN can give a metal moments that are too large, or that the real one lacks, and can choose the wrong order."], "caution": "The crystal's structure or ground state is in some doubt; see the notes after the results.", "values": {"band_gap_eV": 0.27, "gap_type": null, "least_direct_gap_eV": null, "band_gap_with_spin_orbit_eV": null}, "structure": {"cell": {"a": 6.918, "b": 12.082, "c": 6.594, "beta": 110.43}, "sites": [["Li", "2a", 0, 0, 0], ["Li", "4g", 0, 0.3379, 0], ["Pa", "2d", 0, 0.5, 0.5], ["Pu", "4h", 0, 0.1672, 0.5], ["S", "4i", 0.2566, 0, 0.7509], ["S", "8j", 0.2454, 0.3384, 0.7552]], "relaxed_in": "r²SCAN", "starting_structure": "a calculated one from the Alexandria database"}, "ground_state": {"method": "r²SCAN", "program": "dft", "energy_above_hull_meV_per_atom": 31, "band_gap_eV": 0.0, "band_gap_with_spin_orbit_eV": 0.0, "magnetic_order": "ferromagnetic", "kind_of_order_is_decided_in_this_method": false}, "notes_on_the_results": {"notes": ["By itself the majority spin has a gap of 0.27 eV, and the minority spin one of 3.66.", "The band edges were sought over the whole zone, but the least direct gap wasn't.", "HSE06's state is the lowest that the DFT code found in a search among other orbitals, spin states and valences, in the ground state's cell and magnetic order.", "It lies 3.9 meV per atom below the state that HSE06 reaches without a search, which has no gap.", "Atoms of Pu whose moments are alike in size in r²SCAN, at about 4.96 μB, have from 4.91 to 5.36 μB in it.", "Its electrons have less symmetry than the structure, which wasn't relaxed in that state.", "A distortion would probably widen the gap.", "The search can miss a lower state, and doesn't try orders of the charges or orbitals that need a larger cell.", "The gap is from a k-mesh of 64 points, and changes by under 1% on one of 216.", "The remaining notes are on the crystal's structure and ground state.", "The magnetic order is undecided, since the lowest states are too close to rank with confidence."]}, "run_times": {"this_property": ["HSE06 single point (12 atoms, 4×4×4 k-mesh, spin-polarised): 3.7 min on 16 vCPUs (Intel Xeon).", "HSE06 search for a lower state of the electrons (12 atoms, 4×4×4 k-mesh, spin-polarised): 43 min on 16 vCPUs (Intel Xeon).", "HSE06 single point with a search for the band edges (12 atoms, 4×4×4 k-mesh, spin-polarised): 6.0 min on 16 vCPUs (Intel Xeon).", "HSE06 single point with a search for the band edges, on a denser k-mesh (12 atoms, 6×6×6 k-mesh, spin-polarised): 6.1 min on 16 vCPUs (Intel Xeon).", "Together these used 16 vCPU-hours."]}}